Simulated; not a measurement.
{"property": "capture of carriers at a defect's level", "host": "hafnon, HfSiO₄", "formula": "HfSiO4", "space_group": "I4_1/amd", "defect": "an interstitial H", "symbol": "H_i", "level": "(0/-1)", "series": ["Capture at the levels of H_i in hafnon, HfSiO₄", "Capture at the (0/-1) level of H_i in hafnon, HfSiO₄, alone and with a neighbouring defect", "Capture at the (0/-1) level of interstitials in hafnon, HfSiO₄", "Capture at the (0/-1) level of interstitial H, in several hosts"], "method": "Every value is calculated by DFT, and not measured, in our plane-wave PAW DFT code. Each is under its method's name: the screened hybrid HSE06; DD-r²SCAN, which is r²SCAN with a share of 1/ε∞ = 0.269 of unscreened exact exchange; the middle-range hybrid HISS; or plain r²SCAN, whose gap is too narrow. The cell has 180 sites, on r²SCAN's lattice, with one mean-value k-point and smooth cutoffs centred on 510 eV (HSE06 and HISS) and 540 eV (DD-r²SCAN and r²SCAN). Each charge's start came from a search of many sites, shapes and spins in r²SCAN and HSE06, on an earlier build. HSE06 relaxed those starts. To find two states that a downhill path joins, one charge's structure is then given the other charge and relaxed. Each method relaxed both states at those spins, and followed each along the line through the minima, with closed shells kept unpolarised. Lower electronic states were searched for at both minima's structures, and not at the other points. The points take a looser SCF tolerance than the default, which moved a test's energy by under 0.2 meV. Where the carrier leaves its orbital on the defect, the difference of the two curves is extended as a straight line. Levels have Kumagai and Oba's correction (Phys. Rev. B 89, 195205), and count from that method's own band edges. The ions beyond the cell are added, as a second vibration that a point charge displaces, to the relaxation energies, Huang–Rhys factors, light, barriers and cross-sections. Cross-sections follow Alkauskas, Yan and Van de Walle (Phys. Rev. B 90, 075202), on each method's anharmonic curves. All take HSE06's electron–phonon coupling with the bands within 26 meV of the edge, uncorrected for the cell's charge, and a point charge's Sommerfeld factor at HSE06's harmonic mean mass. That analysis is by our own code. There is no spin–orbit coupling, dispersion term, vibrational entropy or narrowing of the gap by vibrations.", "lab_check": {"result": "This kind missed most of the marks that were set before it was compared with measurements. Only its levels passed. The figures are HSE06's, mostly for Si, Ge and GaN, and no gate oxide or silicon nitride was checked.", "levels": "Passed in HSE06 and DD-r²SCAN, and missed in the other two. 55 of 57 were found, and missed by 0.13 eV on average (10% of the gap), and by up to 0.67. DD-r²SCAN's missed by 0.13, HISS's by 0.18 and r²SCAN's by 0.28. Differences within a host missed by 0.14 eV, which is 90% of their mean size, though those over 0.2 eV had the right sign in 93% of pairs. The only three in oxides (Ga₂O₃ and ZnO) were all about 0.4 eV too shallow (34 to 71% of their depth). HSE06's gaps of GaN and AlN are 8% too narrow, and the other hybrids' 5 to 16% too wide. Oxides' gaps may be further off.", "relaxation_energies": "Missed. 20 were too large by 0.17 eV on average (53% of the measured mean), as an offset and not a factor, and the other hybrids' were larger still. In GaN about 0.07 eV of that comes from how the measured ones are defined. Changes within a host were good to 28%, and those over 0.1 eV had the right sign in 96% of pairs. Ten phonon energies were 37% too low, largely as they leave out the ions beyond the cell.", "light": "Missed. All 16 energies were too low, by 0.45 eV on average (17%; DD-r²SCAN's missed by 12% and HISS's by 11%) and by up to 1.3 in ZnO, though changes over 0.2 eV within a host all had the right sign. Ten widths in GaN were within 11% on average, but their order was unreliable.", "cross_sections": "Missed badly. 30 of 44 got a value. The 16 that release under three times their relaxation energy were off by a median factor of 10, and by up to 10⁵. The other 14 were off by a median factor of about 6,000, and by up to 10¹⁰ or more, nearly all too low, as were all 7 at attractive centres.", "barriers": "Missed. The cross-sections' own had a value for only 11, which missed by 0.02 eV on average, or as much as their size. Of the 16 classical barriers on the curves, 8 were under 0.1 eV, and the rest were 0.12 to 2.3 eV. So a high barrier or a small cross-section here doesn't show that the real capture is slow."}, "known_error": "A random sample, of 69 levels of 25 defects, was repeated in HSE06 in a cell about twice as large, at one k-point. In gaps over 2 eV the levels moved by 0.3% of the gap on average, the relaxation energies by 1.5% of their mean and the barriers by 5% of theirs. In narrower gaps those were 1.3%, 7% and 27%, the last mostly in a few cases. Cross-sections typically moved under twofold, but at worst by over 10⁵ (in Ge). By the later, fuller set of those repeats, about one in nine distances between the minima, and one in seven Huang–Rhys factors, moved by 10% or more. Searching 26 crossings in all coordinates changed their barriers by about 20% of their mean, and lowered 5 by over 0.1 eV. In a small cell, VASP's HSE06 repeated 172 sums of the two relaxation energies to 0.3% of their mean in the wider gaps, and to 0.5% in the narrower. In one more it ended in another electronic state, and was 55% higher. A barrier that rests on an extended curve is rough. Searching 61 defects again, with three times the random moves, found a lower state at 7 of their 183 stable charges (4%).", "definitions": "Q is the mass-weighted distance along the straight line from the higher charge's minimum (x = 0) to the lower's (x = 1). A charge's relaxation energy is its energy at the other's structure above its own minimum. Its phonon energy is from the cell's curvature along Q about that minimum, and its Huang–Rhys factor counts the phonons in its relaxation. A barrier on the curves is the least classical energy at which the two states meet, with the carrier at its band's edge. Tunnelling or a crossing off the line can make a real activation energy far lower, and a repulsive centre's field adds to it. Marcus's is (released − λ)²/4λ, for the mean relaxation energy λ, where the two are within twofold. A capture is inverted if it releases more than the final charge's relaxation energy. Light's energies are vertical ones, between the level and that band's edge. They're given where they lie in the gap and both charges keep the carrier on the defect, and don't show that it glows. A width is at half height, for a Gaussian. It takes one vibration along the line for all those in the cell, and so is narrower than they would give wherever soft and stiff ones both take part. A cross-section is for direct capture by many phonons alone, into one final structure, and is the coefficient over √(3kT/m), with the density-of-states mass. It leaves out capture through excited or hydrogen-like states, other vibrations, Auger capture and light, so a real one can be far larger. The carrier is taken to be in its band, though many oxides trap holes by themselves. A host's atom between the sites, with an empty site beside it, has sometimes just swung aside by about 1 Å, with its bonds whole. A small v is a vacancy.", "notes_with_values_in_HSE06_unless_they_name_another_method": ["Some of these results are doubtful; see the notes after them."], "band_gap_eV": {"HSE06": 7.24, "DD-r²SCAN": 8.59, "HISS": 8.21, "r²SCAN": 5.99}, "level_above_valence_band_eV": {"HSE06": 3.4, "DD-r²SCAN": 4.26, "HISS": 4.11, "r²SCAN": 2.61}, "distance_between_the_minima_u½Å": {"HSE06": 2.91, "DD-r²SCAN": 3.04, "HISS": 3.07, "r²SCAN": 2.9}, "longest_move_of_an_atom_Å": {"HSE06": 0.67, "DD-r²SCAN": 0.74, "HISS": 0.75, "r²SCAN": 0.66}, "part_of_each_relaxation_energy_from_ions_beyond_the_cell_eV": 0.31, "states": [{"charge": 0, "net_spin_μB": 1, "structure_in_HSE06": "One H lies between the sites, with 4 O at 1.91 to 2.05 Å and 2 Si at 1.92 Å.", "relaxation_energy_eV": {"HSE06": 1.98, "DD-r²SCAN": 2.19, "HISS": 2.27, "r²SCAN": 1.79}, "phonon_energy_meV": {"HSE06": 40, "DD-r²SCAN": 39, "HISS": 39, "r²SCAN": 39}, "Huang_Rhys_factor": {"HSE06": 45.0, "DD-r²SCAN": 51.0, "HISS": 53.0, "r²SCAN": 42.0}}, {"charge": -1, "net_spin_μB": 0, "structure_in_HSE06": "One H lies between the sites, with 2 Si at 1.61 Å.", "relaxation_energy_eV": {"HSE06": 2.53, "DD-r²SCAN": 2.8, "HISS": 2.89, "r²SCAN": 2.4}, "phonon_energy_meV": {"HSE06": 49, "DD-r²SCAN": 50, "HISS": 50, "r²SCAN": 48}, "Huang_Rhys_factor": {"HSE06": 49.0, "DD-r²SCAN": 53.0, "HISS": 55.0, "r²SCAN": 47.0}}], "electron_capture": {"reaction": "H_i(0) + e⁻ → H_i(-1)", "centre": "neutral", "energy_released_eV": {"HSE06": 3.84, "DD-r²SCAN": 4.33, "HISS": 4.1, "r²SCAN": 3.38}, "barrier_rests_on_an_extended_curve_in": "DD-r²SCAN", "Marcus's_barrier_eV": {"HSE06": 0.28, "DD-r²SCAN": 0.34, "HISS": 0.22, "r²SCAN": 0.2}, "emitted_light_eV": {"HSE06": 1.31, "DD-r²SCAN": 1.53, "HISS": 1.21, "r²SCAN": 0.97}, "its_width_at_0_K_eV": {"HSE06": 0.82, "DD-r²SCAN": 0.85, "HISS": 0.86}, "absorbed_light_that_frees_the_carrier_eV": {"HSE06": 5.83, "DD-r²SCAN": 6.51, "HISS": 6.37, "r²SCAN": 5.17}, "direct_multiphonon_cross_section_at_300_K_cm²": {"HSE06": 1.6e-16, "DD-r²SCAN": 4.8e-17, "HISS": 5.4e-16, "r²SCAN": 1.2e-15}, "its_range_among_the_hybrids_in_decades": 1.1, "in_HSE06": {"coupling_eV_per_u½Å": 0.022, "coupling_taken_at": "H_i(-1)", "Sommerfeld_factor_at_300_K": 1.0, "coefficient_at_300_K_cm³_per_s": 7.8e-10, "cross_section_cm²": {"150 K": 7e-17, "450 K": 3.7e-16}, "its_activation_energy_near_300_K_eV": 0.05}}, "hole_capture": {"reaction": "H_i(-1) + h⁺ → H_i(0)", "centre": "attractive", "energy_released_eV": {"HSE06": 3.4, "DD-r²SCAN": 4.26, "HISS": 4.11, "r²SCAN": 2.61}, "Marcus's_barrier_eV": {"HSE06": 0.14, "DD-r²SCAN": 0.31, "HISS": 0.23, "r²SCAN": 0.03}, "emitted_light_eV": {"HSE06": 1.41, "DD-r²SCAN": 2.07, "HISS": 1.84, "r²SCAN": 0.82}, "its_width_at_0_K_eV": {"HSE06": 0.65, "DD-r²SCAN": 0.67, "HISS": 0.69, "r²SCAN": 0.6}, "absorbed_light_that_frees_the_carrier_eV": {"HSE06": 5.93, "DD-r²SCAN": 7.06, "HISS": 7.0, "r²SCAN": 5.02}, "doubts_on_the_cross_section": "An attractive centre often captures much faster through its hydrogen-like states.", "direct_multiphonon_cross_section_at_300_K_cm²": {"HSE06": 2.3e-17, "DD-r²SCAN": 2.3e-21, "HISS": 1.7e-19, "r²SCAN": 7.3e-15}, "its_range_among_the_hybrids_in_decades": 4.0, "in_HSE06": {"coupling_eV_per_u½Å": 0.021, "coupling_taken_at": "H_i(0)", "Sommerfeld_factor_at_300_K": 21.0, "coefficient_at_300_K_cm³_per_s": 1.4e-10, "cross_section_cm²": {"150 K": 1.9e-17, "450 K": 4.9e-17}, "its_activation_energy_near_300_K_eV": 0.03}}, "agreement_between_methods": {"the_level_lies": {"in the gap's lower half": "HSE06, DD-r²SCAN and r²SCAN", "in the gap's upper half": "HISS"}, "the_lower_barrier_on_the_curves_is": {"the electron's": "HSE06, DD-r²SCAN, HISS and r²SCAN"}, "the_electron's_capture_is": {"inverted": "HSE06, DD-r²SCAN, HISS and r²SCAN"}, "the_hole's_capture_is": {"inverted": "HSE06, DD-r²SCAN, HISS and r²SCAN"}, "range_of_λ_among_the_hybrids_as_percent_of_its_mean": 13}, "atoms_in_HSE06": {"orbital_that_takes_the_carrier": "By Löwdin's projections at x = 0.5 and one k-point, which can make like atoms differ, it has 42% on H1 (mostly s), 10% on O1 (mostly p), 10% on O2 (mostly p), 7% on O3 (mostly p) and 6% on O4 (mostly p), and 1% on the half of the atoms that is furthest from the defect.", "bonds_and_near_distances_that_change_most_Å_from_0_to_-1": ["Si2–H1 1.920 → 1.607", "Si1–H1 1.919 → 1.607", "O3–Hf1 2.213 → 2.112", "Hf2–O4 2.213 → 2.113", "Si2–O8 1.628 → 1.712", "Si1–O7 1.628 → 1.712"], "columns": "atom | place at x = 0, in Å from the defect's middle | move to x = 1, in Å | moments at x = 0 and 1, in μB | Bader charges likewise", "nearest_atoms": ["H1 | 0.00 0.00 0.00 | 0.67 0.00 0.00 | 0.37 0.00 | -0.06 -0.74", "O1 | -0.56 1.79 -0.33 | -0.01 -0.03 -0.03 | 0.12 0.00 | -1.51 -1.52", "O2 | -0.56 -1.79 0.33 | -0.01 0.03 0.04 | 0.12 0.00 | -1.51 -1.52", "Si1 | 0.67 -1.64 -0.75 | 0.00 0.19 0.06 | 0.07 0.00 | 3.29 3.27", "Si2 | 0.67 1.64 0.75 | 0.00 -0.18 -0.06 | 0.07 0.00 | 3.29 3.27", "O3 | 0.68 -0.45 -1.88 | -0.01 0.03 -0.11 | 0.07 0.00 | -1.53 -1.50", "O4 | 0.68 0.45 1.88 | -0.01 -0.03 0.11 | 0.07 0.00 | -1.53 -1.50", "O5 | 1.87 -1.64 0.34 | 0.03 -0.13 0.03 | 0.01 0.00 | -1.54 -1.52", "O6 | 1.87 1.64 -0.34 | 0.03 0.13 -0.03 | 0.01 0.00 | -1.54 -1.52", "O7 | 0.69 -2.85 -1.83 | -0.02 0.09 0.04 | 0.00 0.00 | -1.53 -1.51", "O8 | 0.69 2.85 1.83 | -0.02 -0.09 -0.04 | 0.00 0.00 | -1.53 -1.51", "Hf1 | 0.67 -1.65 -3.74 | 0.00 0.01 0.02 | 0.01 0.00 | 2.85 2.84", "Hf2 | 0.67 1.65 3.74 | -0.01 -0.01 -0.02 | 0.01 0.00 | 2.85 2.84"]}, "curves_in_HSE06": {"columns": "x | Q in u½Å | the cell's energy in eV above its own minimum, of H_i(0) | of H_i(-1). Brackets mark a point that the curve leaves out, as one charge's electrons are changing their state there or before it, and a dash one that wasn't obtained.", "points": ["-1.39 | -4.05 | 2.671 | –", "-1.02 | -2.99 | 1.415 | (5.777)", "-0.63 | -1.85 | 0.568 | 4.673", "-0.29 | -0.83 | 0.125 | 3.359", "0.00 | 0.00 | 0.000 | 2.226", "0.17 | 0.49 | 0.047 | 1.607", "0.33 | 0.97 | 0.193 | 1.058", "0.50 | 1.46 | 0.438 | 0.606", "0.67 | 1.94 | 0.777 | 0.271", "0.83 | 2.43 | 1.197 | 0.068", "1.00 | 2.91 | 1.680 | 0.000", "1.24 | 3.61 | 2.441 | 0.136", "1.50 | 4.38 | 3.346 | 0.590", "1.78 | 5.19 | (4.404) | 1.393", "2.08 | 6.05 | – | 2.604"]}, "host_crystal": {"primitive_cell_Å": ["3.2906 3.2906 2.9854", "-3.2906 -3.2906 2.9854", "3.2906 -3.2906 -2.9854"], "supercell_matrix": [[3, 1, 1], [-1, 0, 2], [-2, -3, -2]], "nearest_image_Å": 13.7, "means_over_directions_in_r²SCAN": {"optical_permittivity": 3.72, "static_permittivity": 11.6, "mean_longitudinal_optical_phonon_meV": 95}, "masses_of_one_band_and_valley_in_HSE06": {"electron": {"density_of_states": 6.1, "harmonic_mean": 2.6}, "hole": {"density_of_states": 3.6, "harmonic_mean": 2.3}}}, "notes_on_the_results": {"notes_with_values_in_HSE06_unless_they_name_another_method": ["H_i(0) is never the lowest charge (a negative U), by at least 1.35 eV: +1 and -1 are equal at 4.75 eV from the valence band's edge.", "In HSE06, DD-r²SCAN, HISS and r²SCAN an atom moves by over 0.6 Å, so one straight vibration describes the change only roughly."]}, "run_times": ["HSE06 relaxation and search for lower electronic states in our DFT code, 3 runs (181 atoms): 29 to 32 s each on one H200.", "HSE06 in our DFT code: both charges' relaxations, the points of both curves, and the searches for lower electronic states (181 atoms): 231 s on one H200.", "HSE06 relaxation of the perfect supercell, and band edges in the primitive cell, in our DFT code (180 atoms): 23 s on one H200.", "HSE06 electron–phonon couplings with the band edges in our DFT code (181 atoms): 269 s on one H200.", "DD-r²SCAN in our DFT code: both charges' relaxations, the points of both curves, and the searches for lower electronic states (181 atoms): 337 s on one H200.", "DD-r²SCAN relaxation of the perfect supercell, and band edges in the primitive cell, in our DFT code (180 atoms): 21 s on one H200.", "HISS in our DFT code: both charges' relaxations, the points of both curves, and the searches for lower electronic states (181 atoms): 313 s on one H200.", "HISS relaxation of the perfect supercell, and band edges in the primitive cell, in our DFT code (180 atoms): 57 s on one H200.", "r²SCAN in our DFT code: both charges' relaxations, the points of both curves, and the searches for lower electronic states (181 atoms): 716 s on 32 vCPUs (AMD EPYC).", "r²SCAN relaxation of the perfect supercell, and band edges in the primitive cell, in our DFT code (180 atoms): 29 s on 32 vCPUs (AMD EPYC)."]}